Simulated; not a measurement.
{"formula": "C10H12Br4CoN2", "space_group": "P-1", "property": "effective masses", "method": {"name": "r²SCAN+rVV10 without spin–orbit coupling or phonons, as the bare bands' conductivity masses, averaged over each edge's carriers at 300 K", "program": "The DFT code and BoltzTraP2 26.3.1"}, "notes": ["A carrier's mass is the harmonic mean over directions.", "The distance to the next band is the least at one k-point, among the states within 0.1 eV of the edge.", "A density-of-states mass is that of one band with both spins which would hold as many carriers.", "The moments are held in their order, which a real crystal may have lost at 300 K. Another order, even of nearly the same energy, can halve or double a heavy mass.", "Values are capped at 50 mₑ. A heavier mass is only rough, and the interpolation's noise can make it far too light.", "Coordinates of k are in the reciprocal axes of the conventional cell.", "The remaining notes are on the crystal's structure and ground state.", "Without a U, the gap in r²SCAN+rVV10 of a compound with moments on an open d shell can be several times too narrow.", "r²SCAN+rVV10 can choose the wrong magnetic order, or give one to a crystal that really has none."], "caution": "Some of these results are doubtful; see the notes after them.", "values": {"electron_mass_mₑ": 20, "electron_masses_by_direction_mₑ": {"at 2° from a": 8.2, "at 11° from the normal to the ac plane": "over 50", "at 11° from the normal to the ab plane": "over 50"}, "electron_density_of_states_mass_mₑ": 8.2, "effective_density_of_conduction_states_at_300_K_per_cm3": 5.9e+20, "conduction_bottom_at": "zone-boundary point k = (0, 0.5, 0)", "distance_to_the_next_conduction_band_of_its_spin_eV": 0.01, "distance_to_the_conduction_bottom_of_the_other_spin_eV": 0.03, "hole_mass_mₑ": "over 50", "hole_masses_by_direction_mₑ": {"at 8° from c": 35, "at 9° from b": "over 50", "at 4° from the normal to the bc plane": "over 50"}, "hole_density_of_states_mass_mₑ": 16, "effective_density_of_valence_states_at_300_K_per_cm3": 1.6e+21, "valence_top_at": "zone-boundary point k = (0.5, 0, 0.5)", "distance_to_the_next_valence_band_of_its_spin_eV": 0.0, "distance_to_the_valence_top_of_the_other_spin_eV": 0.62}, "structure": {"cell": {"a": 7.783, "b": 8.128, "c": 12.49, "alpha": 88.67, "beta": 82.72, "gamma": 80.12}, "sites": [["N", "2i", 0.1991, 0.3364, 0.4192], ["N", "2i", 0.2417, 0.7408, 0.9239], ["H", "2i", 0.0252, 0.5862, 0.6538], ["H", "2i", 0.0647, 0.8988, 0.3725], ["H", "2i", 0.0933, 0.5547, 0.9201], ["H", "2i", 0.118, 0.953, 0.1868], ["H", "2i", 0.1535, 0.2501, 0.1526], ["H", "2i", 0.1593, 0.1391, 0.8501], ["H", "2i", 0.2083, 0.7398, 0.5187], ["H", "2i", 0.2584, 0.0991, 0.6357], ["H", "2i", 0.2709, 0.3998, 0.3628], ["H", "2i", 0.3383, 0.6587, 0.9553], ["H", "2i", 0.3909, 0.9277, 0.9237], ["H", "2i", 0.4199, 0.2587, 0.4946], ["Co", "2i", 0.4438, 0.678, 0.2207], ["C", "2i", 0.0142, 0.0408, 0.1564], ["C", "2i", 0.0121, 0.1677, 0.5685], ["C", "2i", 0.0356, 0.2058, 0.1372], ["C", "2i", 0.0275, 0.3405, 0.4117], ["C", "2i", 0.0698, 0.7443, 0.5134], ["C", "2i", 0.0965, 0.6853, 0.9035], ["C", "2i", 0.1392, 0.0115, 0.864], ["C", "2i", 0.1895, 0.1657, 0.5735], ["C", "2i", 0.2679, 0.8981, 0.9049], ["C", "2i", 0.282, 0.2524, 0.4967], ["Br", "2i", 0.1635, 0.6027, 0.2001], ["Br", "2i", 0.3905, 0.3132, 0.9539], ["Br", "2i", 0.4063, 0.9477, 0.3022], ["Br", "2i", 0.4123, 0.5374, 0.6709]], "relaxed_in": "r²SCAN+rVV10", "starting_structure": "a measured one from the Crystallography Open Database"}, "ground_state": {"method": "r²SCAN+rVV10", "program": "dft", "energy_above_hull_meV_per_atom": 166, "magnetic_order": "ferromagnetic", "kind_of_order_is_decided_in_this_method": false}, "notes_on_the_results": {"notes": ["Electrons, whose edge lies at the zone-boundary point k = (0, 0.5, 0): 8.15 mₑ at 2° from a, 59 at 11° from the normal to the ac plane and 120 at 11° from the normal to the ab plane, with a harmonic mean of 20.3. Their density-of-states mass, that of one band with both spins which would hold as many carriers as all their valleys do, is 8.23 mₑ. At the edge's own wavevector, the next band of its spin lies 0.11 eV higher. Among the states within 0.1 eV of the edge, that vertical distance falls to about 0.01 eV. The other spin's edge lies about 0.03 eV higher.", "The valence band comes within 0.02 eV of its top at the zone-boundary point k = (0, 0.5, 0) too.", "Holes, whose edge lies at the zone-boundary point k = (0.5, 0, 0.5): 35.4 mₑ at 8° from c, 140 at 9° from b and 320 at 4° from the normal to the bc plane, with a harmonic mean of 78. Their band comes within 0.02 eV of that edge at the zone-boundary point k = (0, 0.5, 0), where the gap counts as direct. Their density-of-states mass, that of one band with both spins which would hold as many carriers as all their valleys do, is 15.8 mₑ. At the edge's own wavevector, the next band of its spin lies 0.03 eV lower. Among the states within 0.1 eV of the edge, that vertical distance falls to zero. The other spin's edge lies about 0.62 eV lower.", "HSE06 puts the conduction bottom at Γ, so the electrons' masses may differ from these.", "The gap of these bands, 1.91 eV, is well under HSE06's, 3.56, but HSE06 can overstate the gaps of such compounds, so either may be the nearer.", "The interpolation failed our checks on a uniform k-mesh of 80 points, so these masses are from one of 210, with any finer points near the band edges.", "The remaining notes are on the crystal's structure and ground state.", "The magnetic order is undecided, since the lowest states are too close to rank with confidence."], "on_the_method": {"known_error": "We have no test on magnets or on crystals of molecules or on bands as narrow as its electrons' and holes', whose masses depend strongly on the functional, and whose real carriers often hop as small polarons."}}, "run_times": {"this_property": ["r²SCAN+rVV10 single point with band energies, 9 runs (58 atoms, 60 k-points, spin-polarised): from 44 s (bands at 42 k-points) to 6.2 min (bands at 320 k-points) on 16 vCPUs, summing to 19 min.", "BoltzTraP2, band interpolation and Boltzmann transport, 2 runs (58 atoms, 18 bands): 4 s (77 irreducible k-points) and 9 s (461 irreducible k-points) on 4 vCPUs (Intel Xeon).", "Together these used 5.0 vCPU-hours."]}}